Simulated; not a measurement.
{"formula": "V3OF11", "space_group": "P2_1", "property": "electric field gradients and quadrupole couplings", "method": {"name": "r²SCAN+U+rVV10 (U = 1 eV on V)", "program": "dft", "known_error": "In our tests on 74 crystals, none a known magnet or with a U, 83 quadrupole couplings lay typically 10% from the measured ones, but small ones can be far off, and in four salts with nearly degenerate d orbitals Fe's Mössbauer splittings were mostly 1.6 to 3 times too large."}, "notes": ["The gradients are for atoms at rest. Vzz is the tensor's principal value of largest size. A coupling is the size of eQVzz/h, for the isotope's tabulated quadrupole moment Q (Stone, IAEA, INDC(NDS)-0833, 2021). A site's number counts its element's sites in the structure's order.", "The gradients are those of the magnetic state, whose order, uneven filling of the orbitals or slight distortion can give a site a gradient or an asymmetry that the structure's symmetry forbids. Where it makes a site's atoms differ, the largest is given. An NQR line leaves out the hyperfine field of that order, which would split it.", "The remaining notes are on the crystal's structure and ground state.", "In our tests on five chlorides and bromides, the gap in r²SCAN with a U was up to 1.5 eV too narrow. We have tested no fluoride, whose gap may be several eV too narrow.", "r²SCAN+U+rVV10 can choose the wrong magnetic order, or give one to a crystal that really has none.", "A U can give moments to a compound with one d electron that really has none, as it does the metal SrVO₃, and VO₂, whose ions really pair."], "caution": "Some of these results are doubtful; see the notes after them.", "values": {"sites": {"V1": {"Vzz_1e21_V_per_m2": 4.14, "asymmetry": 0.6, "Vzz_axis": "towards a neighbouring F", "isotope": "51V", "quadrupole_coupling_size_MHz": 5.21, "highest_NQR_line_MHz": 1.07}, "V2": {"Vzz_1e21_V_per_m2": -3.97, "asymmetry": 0.05, "Vzz_axis": "towards a neighbouring F", "isotope": "51V", "quadrupole_coupling_size_MHz": 4.99, "highest_NQR_line_MHz": 1.07}, "V3": {"Vzz_1e21_V_per_m2": 9.48, "asymmetry": 0.75, "Vzz_axis": "at 90° to its shortest bond (to O)", "isotope": "51V", "quadrupole_coupling_size_MHz": 11.9, "highest_NQR_line_MHz": 2.4}, "O": {"Vzz_1e21_V_per_m2": -3.89, "asymmetry": 0.47, "isotope": "17O", "quadrupole_coupling_size_MHz": 2.41, "highest_NQR_line_MHz": 0.695}, "F1": {"Vzz_1e21_V_per_m2": 4.14, "asymmetry": 0.6}, "F2": {"Vzz_1e21_V_per_m2": 12.3, "asymmetry": 0.22}, "F3": {"Vzz_1e21_V_per_m2": 4.22, "asymmetry": 0.53}, "F4": {"Vzz_1e21_V_per_m2": 2.57, "asymmetry": 0.17}, "F5": {"Vzz_1e21_V_per_m2": 12.4, "asymmetry": 0.33}, "F6": {"Vzz_1e21_V_per_m2": 10.4, "asymmetry": 0.13}, "F7": {"Vzz_1e21_V_per_m2": 2.7, "asymmetry": 0.12}, "F8": {"Vzz_1e21_V_per_m2": 7.11, "asymmetry": 0.95}, "F9": {"Vzz_1e21_V_per_m2": 13.4, "asymmetry": 0.17}, "F10": {"Vzz_1e21_V_per_m2": 12.4, "asymmetry": 0.25}, "F11": {"Vzz_1e21_V_per_m2": 6.82, "asymmetry": 0.85}}}, "structure": {"cell": {"a": 5.346, "b": 4.954, "c": 13.866, "beta": 98.47}, "sites": [["V", "2a", 0.1084, 0, 0.1646], ["V", "2a", 0.2501, 0.4839, 0.5], ["V", "2a", 0.3622, 0.0139, 0.8291], ["O", "2a", 0.1055, 0.181, 0.7995], ["F", "2a", 0.0593, 0.8544, 0.0502], ["F", "2a", 0.0664, 0.7935, 0.5345], ["F", "2a", 0.1064, 0.0953, 0.2846], ["F", "2a", 0.2287, 0.5997, 0.3816], ["F", "2a", 0.2136, 0.6946, 0.8685], ["F", "2a", 0.2791, 0.2953, 0.1311], ["F", "2a", 0.2706, 0.3563, 0.617], ["F", "2a", 0.4015, 0.8565, 0.7203], ["F", "2a", 0.4153, 0.7967, 0.2002], ["F", "2a", 0.4363, 0.1727, 0.4654], ["F", "2a", 0.446, 0.0987, 0.9507]], "relaxed_in": "r²SCAN+U+rVV10 (U = 1 eV on V)", "starting_structure": "a calculated one from the Materials Project"}, "ground_state": {"method": "r²SCAN+U+rVV10", "program": "dft", "energy_above_hull_meV_per_atom": 13, "magnetic_order": "ferrimagnetic", "kind_of_order_is_decided_in_this_method": false}, "notes_on_the_results": {"notes": ["By Löwdin's projections, V1's d orbitals hold 2.96 electrons, and dxy + dx²−y² − (dxz + dyz)/2 − dz² is −0.17, with z along the axis of Vzz; V2's d orbitals hold 2.93 electrons, and dxy + dx²−y² − (dxz + dyz)/2 − dz² is +0.47, with z along the axis of Vzz; V3's d orbitals hold 3.00 electrons, and dxy + dx²−y² − (dxz + dyz)/2 − dz² is +0.24, with z along the axis of Vzz. These counts move charge from anions to cations, so they compare only between sites with like neighbours, and to about 0.03 electron. A positive imbalance makes Vzz more positive, but uneven p orbitals, which aren't counted, often outweigh it.", "Where the asymmetry is near 1, Vzz's sign and axis say little.", "The remaining notes are on the crystal's structure and ground state.", "Another structure of this formula, one from the Materials Project in space group Pc, lies 7 meV per atom below the crystal.", "The magnetic order is undecided, since the lowest states are too close to rank with confidence.", "The electrons with a U may settle in several states, and this is the lowest that a search found in this cell."]}, "run_times": {"this_property": ["r²SCAN+U+rVV10 single point with electric field gradients (30 atoms, 112 k-points, spin-polarised): 1.9 min on 16 vCPUs (Intel Xeon).", "r²SCAN+U+rVV10 single point (30 atoms, 112 k-points, spin-polarised): 90 s on 16 vCPUs (AMD EPYC).", "Together these used 55 vCPU-minutes."]}}